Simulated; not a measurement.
{"formula": "YFeGe3", "space_group": "Cmcm", "property": "Bader charges", "method": {"name": "r²SCAN, with Bader's analysis of the density", "program": "our DFT code", "known_error": "In our tests on over 100 crystals, our DFT code's and VASP's mean charges of an element differed by 0.01 e in the median, and by about 0.3 e at most, in perchlorates, where our DFT code's match a calculation with all the electrons."}, "notes": ["Sites are numbered by element in the order of the structure's list, and are given only where an element's atoms differ by 0.05 e or more.", "A Bader charge is not an oxidation state: in a salt it's usually smaller, and in an alloy it also counts how the atoms share the space.", "Our own script averages the atoms' charges, and gives any maximum of the density on a bond between two like atoms of a non-metal or metalloid to those atoms.", "Electrons between the atoms, as in an electride, count as an atom's unless the density has a maximum there.", "The remaining notes are on the crystal's structure and ground state.", "r²SCAN puts the magnetic metals Cr, Fe and Co too low in energy beside many of their compounds, so one that has been made can seem unstable, most of all where that element is among its competing phases.", "r²SCAN can give a metal moments that are too large, or that the real one lacks, and can choose the wrong order."], "caution": "The crystal's structure or ground state is in some doubt; see the notes after the results.", "structure": {"cell": {"a": 6.031, "b": 10.362, "c": 5.713}, "sites": [["Y", "4c", 0, 0.3156, 0.25], ["Fe", "4a", 0, 0, 0], ["Ge", "4c", 0, 0.8046, 0.25], ["Ge", "8g", 0.2069, 0.5876, 0.25]], "relaxed_in": "r²SCAN", "starting_structure": "a guess, made by putting other elements into a known structure and scaling its cell"}, "values": {"mean_charges_e": {"Y": 1.7, "Fe": 0.19, "Ge": -0.63}, "charges_of_unlike_sites_e": {"Ge1": -0.7, "Ge2": -0.6}, "mean_basin_volumes_Å3": {"Y": 15.5, "Fe": 12.3, "Ge": 20.5}}, "ground_state": {"method": "r²SCAN", "program": "our DFT code", "energy_above_hull_meV_per_atom": 166, "magnetic_order": "antiferromagnetic"}, "notes_on_the_results": {"notes": ["The remaining notes are on the crystal's structure and ground state.", "The crystal's relaxation began in space group P6_3/mmc with 10 atoms in the primitive cell, and didn't keep that symmetry.", "Another structure of this formula, one built by analogy with a form of YNiGe₃, in space group Cmmm, lies 103 meV per atom below the crystal.", "A non-collinear magnetic order, of which none was calculated, is likely to be lower."]}, "run_times": {"this_property": ["Our DFT code, r²SCAN single point with Bader charges (20 atoms, 240 k-points, spin-polarised): 59 s on 16 vCPUs (AMD EPYC)."]}}